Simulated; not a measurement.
{"formula": "Ba2In3Ge2", "space_group": "C2/m", "property": "relaxed structure and formation energy", "method": {"name": "r²SCAN", "program": "dft", "known_error": "On alloys and other crystals with few anions or none in our tests, it missed measured formation enthalpies by 0.05 eV per atom and volumes by 1.5% on average. Its competing phases and elements may have used any of our builds. Put on one zero, their energies agreed within 0.13 meV per atom in nine of ten, but about one magnetic run in fifty ended in another state."}, "notes": ["A learned potential took the relaxation's first steps, and DFT finished it. No distortion of lower symmetry was looked for, except any that an order of spins or orbitals brings, so the crystal may be unstable against one.", "The hull is built from a list of measured and predicted phases of these elements, in the same method. Most of those were relaxed by a learned potential and then loosely by DFT, which in a few left the potential's cell as it was.", "The states at the Fermi level are averaged over about 0.1 eV.", "A label such as In1 counts that element's sites, in the structure's order.", "The formation energy is relative to bcc Ba, tetragonal In and diamond Ge.", "Our list of phases has no other structure of this formula, so none was compared."], "structure": {"cell": {"a": 11.78, "b": 4.737, "c": 7.538, "beta": 99.65}, "sites": [["Ba", "4i", 0.3681, 0, 0.6653], ["In", "2a", 0, 0, 0], ["In", "4i", 0.3246, 0, 0.1306], ["Ge", "4i", 0.0755, 0, 0.6391]], "relaxed_in": "r²SCAN", "before_relaxation": {"source": "a calculated one from the Alexandria database", "space_group": "C2/m", "cell": {"a": 11.815, "b": 4.804, "c": 7.573, "beta": 100.09}, "sites": [["Ba", "4i", 0.3704, 0, 0.6652], ["In", "2a", 0, 0, 0], ["In", "4i", 0.3202, 0, 0.1291], ["Ge", "4i", 0.0773, 0, 0.6402]]}}, "values": {"formation_energy_eV_per_atom": -0.455, "energy_above_hull_meV_per_atom": 139, "cohesive_energy_eV_per_atom": 3.17, "band_gap_eV": 0.0, "states_at_fermi_level_per_eV_per_atom": 0.38, "unenhanced_sommerfeld_coefficient_mJ_per_K2_per_mol_of_atoms": 0.9, "density_g_per_cm3": 6.12, "volume_Å3_per_atom": 29.62, "magnetic_order": "none", "dimensions_of_bonding": 3, "is_polar": false, "nearest_neighbours_Å": {"Ge–Ge": 2.51, "In–Ge": 3.0, "Ba–Ge": 3.42}, "neighbours": {"Ba": "5 Ge (1 at 3.42, 2 at 3.43 and 2 at 3.44 Å), 7 In at 3.62 to 3.98 Å and 2 Ba at 4.15 Å", "In1": "2 Ge at 3.00 Å (180° apart), 4 In at 3.40 Å and 4 Ba at 3.62 Å", "In2": "2 Ge at 3.05 Å (102° apart), 5 In (2 at 3.38, 2 at 3.40 and 1 at 3.79 Å) and 5 Ba at 3.63 to 3.98 Å", "Ge": "1 Ge at 2.51 Å, 3 In (1 at 3.00 and 2 at 3.05 Å) and 5 Ba (1 at 3.42, 2 at 3.43 and 2 at 3.44 Å)"}, "lowest_mixture_of_other_formulas": [{"formula": "BaGe2", "space_group": "Pnma", "share_of_atoms": 0.429, "formation_energy_eV_per_atom": -0.631, "structure_is_from": "the Materials Project"}, {"formula": "BaIn4", "space_group": "I4/mmm", "share_of_atoms": 0.357, "formation_energy_eV_per_atom": -0.513, "structure_is_from": "the Materials Project"}, {"formula": "BaIn2", "space_group": "Imma", "share_of_atoms": 0.214, "formation_energy_eV_per_atom": -0.655, "structure_is_from": "the Materials Project"}], "energy_above_that_mixture_meV_per_atom": 139}, "notes_on_the_results": {"notes": ["No moments survive from a start with parallel spins."]}, "run_times": {"relaxation_and_ground_state": ["The learned potential PET-MAD, first guess at the structure, which DFT may not use (7 atoms): 17 s on 4 vCPUs (AMD EPYC).", "r²SCAN single point, 3 runs (7 atoms): from 16 s (192 k-points, light settings) to 25 s (192 k-points, spin-polarised, light settings) on 4 vCPUs (Intel Xeon), summing to 61 s.", "r²SCAN single point (7 atoms, 512 k-points): 16 s on 16 vCPUs (Intel Xeon).", "r²SCAN relaxation (7 atoms, 200 k-points, 6 steps): 14 s on 16 vCPUs (Intel Xeon).", "r²SCAN single point with band energies (7 atoms, 240 k-points, bands at 320 k-points): 18 s on 16 vCPUs (Intel Xeon).", "Together these used 18 vCPU-minutes."]}}